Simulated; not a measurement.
{"material": "amorphous SiO₂/largely crystalline HfO₂ with an oxide layer of 75% Ga and 25% Mo", "family": "dipole layers between amorphous silica and largely crystalline hafnia", "design": {"dopant": "Mo", "codopant": "Ga", "share": 75}, "added_cations_1e14_per_cm2": {"Ga": 5.44, "Mo": 1.81}, "method": "Learned potentials made this structure. NEP89 quenched the two films, and PET-MAD relaxed them, and then, with every mass set to 25 u, melted the middle of the stack at 5000 K, held it at 3200 K for 4.5 ps, cooled it to 1400 K in 9 ps and then to 100 K, and relaxed it. r²SCAN at 500 eV (PAW, Γ point, dipole correction) then relaxed it for up to 12 steps, towards 0.12 eV/Å. Atoms tagged 0 stayed where the potentials put them, and those tagged 2 moved as one body. The undoped stacks' and crystalline oxides' values were calculated beforehand in the DFT code, with the same PAW files. A threshold shift is the vacuum step of a blank, which is the same stack with a layer of HfO₂, less this stack's.", "check_against_measurements": "This method missed its check: for six elements, differences between mean shifts were 0.32 V off, where 0.25 was allowed and predicting no change gives 0.44. That supports a large change's direction, and not its size. The other quantities are unchecked. No measured shift was compared for Ga. No measured shift was compared for Mo.", "limits": "There is no silicon channel, gate metal or fixed charge, and the layer was put at the interface by hand. The potentials have no explicit long-range electrostatics. PET-MAD's energies favour large dipoles more than r²SCAN's do, so it probably exaggerates differences between layers. The slab's free faces can set its gap. The melt's height is fixed by an assumed volume for each oxide, which the added thickness mostly repeats.", "note": "This is one small glass. Its step scatters from glass to glass by 0.6 to 1.2 V, depending on the layer, so only the mean of many is a prediction. A state's shares are as the DFT code divides it among the atoms, and another division would give other shares.", "zero_of_the_shifts": "The blank only adds HfO₂ to HfO₂, which should shift nothing, yet its vacuum step lies 0.26 ± 0.05 V from that of the stack with no layer, for an unknown cause. So the zero of these shifts is unsure by about that much, and those from the blank were mostly more negative than the measured ones.", "threshold_shift_of_all_cells_V": {"mean": 0.204, "standard_error": 0.068, "cells": 126, "mean_from_the_stack_with_no_layer": 0.467}, "r2SCAN": {"vacuum_step_hafnia_less_silica_eV": 0.134, "slab_gap_eV": 1.936, "highest_filled_state_shares": {"Si": 0.0, "O": 0.95, "Hf": 0.05, "Ga": 0.0, "Mo": 0.0}, "lowest_empty_state_shares": {"Si": 0.02, "O": 0.39, "Hf": 0.0, "Ga": 0.07, "Mo": 0.52}, "threshold_shift_V": -1.608, "largest_force_left_eV_per_angstrom": 0.072, "dopants": {"Ga": {"effective_coordination_number": 3.65, "oxygen_bond_angstrom": 1.843, "share_of_its_oxygens_on_Si": 0.56, "share_of_its_oxygens_on_Hf": 0.17}, "Mo": {"effective_coordination_number": 3.87, "oxygen_bond_angstrom": 1.777, "share_of_its_oxygens_on_Si": 0.11, "share_of_its_oxygens_on_Hf": 0.33}}, "Si_O_Si_bridges": 42, "oxygens_on_one_Si": 12, "O_O_bonds": 0}, "structure_from_the_learned_potentials": {"cell_angstrom": [10.5, 10.5, 29.0], "elements": "Si Si O O O O O Si O O Si O O O Si O O O Si O O Si Si O O O O Si O O O O Si O Si O Si O Si O O O O O Si O Si Si Si O O Si Si O O O O O O Si O O O O O Si O Si Si O Si O O O O Hf O Hf Hf Hf O O O O O O Hf Hf Hf O O O Hf Hf Hf O O O O O Hf O O O O Hf Hf O O Hf O Hf O O O Hf Hf O O O Hf Hf O O Hf O Hf Hf O Hf O Hf O O O O O O O O O O O O O O Ga O Mo O Ga O Ga Ga O Ga O O O O O O O O Mo O Ga", "tags": "00011101010000001100100100011011000111101101111110000000010110110001011022212212211211211212211211212222111122221212121212111122212211111111222211111111111111111111111", "positions_angstrom": [[7.484, 8.54, 6.062], [7.099, 0.85, 6.05], [1.597, 6.34, 5.719], [5.994, 10.392, 11.943], [4.832, 6.985, 10.486], [8.504, 10.49, 11.211], [4.735, 9.194, 8.728], [1.429, 6.636, 11.81], [6.748, 2.186, 5.184], [0.807, 0.457, 10.733], [2.865, 2.581, 6.187], [6.34, 3.605, 7.294], [8.898, 7.745, 6.108], [1.711, 3.65, 5.75], [1.023, 4.974, 6.361], [5.766, 0.5, 6.95], [6.549, 1.007, 15.025], [5.5, 2.508, 12.786], [5.43, 6.338, 5.825], [4.28, 2.982, 5.547], [4.965, 4.509, 11.668], [6.027, 9.98, 8.2], [9.657, 0.68, 7.88], [0.261, 5.571, 12.249], [5.428, 6.012, 7.44], [2.886, 7.628, 7.676], [1.308, 4.886, 7.963], [4.256, 2.921, 11.791], [1.549, 6.437, 10.188], [9.919, 5.189, 6.169], [6.603, 0.272, 9.446], [8.288, 4.702, 12.088], [6.574, 5.019, 8.077], [10.076, 2.051, 8.675], [5.82, 3.424, 5.754], [1.732, 2.877, 9.909], [7.067, 0.688, 10.926], [7.265, 2.255, 10.898], [6.415, 0.135, 16.399], [6.456, 7.503, 5.396], [4.296, 2.431, 10.23], [9.873, 5.039, 9.868], [7.07, 8.876, 7.61], [7.681, 9.671, 16.579], [4.849, 5.418, 10.234], [6.319, 4.919, 9.662], [9.768, 4.529, 11.421], [1.107, 9.31, 10.905], [8.824, 9.254, 10.193], [3.097, 2.569, 7.786], [2.08, 8.963, 5.59], [1.762, 10.338, 6.421], [2.645, 7.499, 6.072], [8.332, 1.097, 7.07], [2.472, 10.2, 7.864], [7.482, 9.965, 5.25], [10.321, 6.966, 8.12], [2.448, 8.992, 10.043], [4.007, 6.961, 5.382], [0.544, 5.837, 9.067], [4.886, 5.58, 14.498], [2.395, 1.121, 5.666], [9.238, 9.926, 8.785], [3.645, 4.727, 9.403], [0.201, 0.15, 6.75], [9.241, 6.435, 6.999], [7.943, 5.784, 7.69], [0.4, 2.009, 10.18], [3.154, 8.936, 8.598], [7.571, 8.226, 10.333], [3.165, 3.152, 9.262], [5.884, 4.93, 5.098], [5.579, 4.136, 21.886], [5.582, 7.636, 21.879], [8.107, 0.642, 22.08], [0.068, 7.568, 19.774], [8.104, 7.641, 22.077], [4.323, 0.636, 23.463], [7.927, 2.452, 18.623], [9.572, 4.138, 23.475], [2.853, 7.633, 22.07], [8.841, 0.643, 18.425], [3.889, 7.669, 18.219], [0.332, 0.649, 21.882], [1.418, 7.623, 18.342], [6.734, 5.851, 20.274], [4.324, 4.134, 23.469], [2.688, 9.315, 18.568], [5.26, 0.647, 19.706], [5.613, 2.388, 23.843], [2.278, 2.37, 16.62], [0.328, 4.136, 21.892], [9.573, 7.639, 23.464], [7.959, 5.814, 18.664], [0.038, 4.122, 19.765], [3.173, 2.382, 23.898], [1.042, 0.737, 18.2], [9.4, 2.43, 20.09], [0.364, 9.391, 23.826], [4.215, 9.387, 20.02], [1.741, 9.387, 22.359], [0.33, 7.635, 21.881], [2.857, 0.639, 22.073], [3.174, 9.384, 23.884], [1.48, 5.821, 20.206], [10.374, 0.612, 19.816], [5.274, 4.172, 19.763], [6.337, 1.079, 17.812], [8.423, 5.894, 23.897], [9.576, 0.64, 23.467], [5.583, 0.646, 21.884], [1.737, 2.386, 22.372], [3.439, 7.955, 14.695], [5.612, 9.387, 23.831], [6.723, 9.489, 20.032], [6.989, 5.889, 22.368], [2.719, 2.432, 18.667], [8.104, 4.139, 22.089], [1.325, 4.159, 18.164], [3.174, 5.889, 23.895], [5.314, 7.66, 19.731], [6.991, 9.391, 22.367], [3.812, 4.143, 18.306], [2.821, 6.12, 12.532], [8.049, 9.119, 18.442], [6.725, 2.32, 20.205], [4.321, 7.634, 23.458], [1.736, 5.883, 22.371], [8.425, 9.39, 23.895], [2.737, 5.971, 18.536], [0.363, 5.891, 23.843], [6.989, 2.39, 22.374], [5.558, 7.783, 12.909], [2.494, 3.72, 14.561], [9.467, 9.28, 19.982], [1.466, 9.45, 20.209], [9.421, 5.829, 20.096], [0.93, 1.062, 14.617], [9.111, 4.103, 18.224], [4.217, 5.933, 20.007], [8.425, 2.389, 23.902], [5.612, 5.888, 23.835], [0.365, 2.386, 23.846], [2.853, 4.135, 22.086], [6.697, 7.475, 18.288], [3.754, 0.515, 14.09], [1.243, 0.784, 16.363], [3.667, 0.659, 18.388], [1.656, 4.207, 16.087], [2.85, 2.503, 12.331], [6.003, 8.258, 11.199], [0.041, 4.38, 15.642], [6.857, 3.684, 11.855], [2.37, 1.936, 13.99], [10.209, 8.541, 10.574], [5.519, 0.797, 13.583], [6.639, 4.175, 18.277], [1.435, 8.258, 12.184], [10.149, 2.921, 11.323], [2.405, 5.784, 16.433], [2.207, 9.71, 16.508], [4.238, 2.402, 20.087], [9.194, 7.455, 18.192], [1.437, 2.431, 20.23], [4.183, 6.81, 13.606], [5.103, 9.706, 16.349], [3.607, 9.682, 15.394]]}, "structure_after_r2SCAN": {"cell_angstrom": [10.5, 10.5, 29.0], "elements": "Si Si O O O O O Si O O Si O O O Si O O O Si O O Si Si O O O O Si O O O O Si O Si O Si O Si O O O O O Si O Si Si Si O O Si Si O O O O O O Si O O O O O Si O Si Si O Si O O O O Hf O Hf Hf Hf O O O O O O Hf Hf Hf O O O Hf Hf Hf O O O O O Hf O O O O Hf Hf O O Hf O Hf O O O Hf Hf O O O Hf Hf O O Hf O Hf Hf O Hf O Hf O O O O O O O O O O O O O O Ga O Mo O Ga O Ga Ga O Ga O O O O O O O O Mo O Ga", "tags": "00011101010000001100100100011011000111101101111110000000010110110001011022212212211211211212211211212222111122221212121212111122212211111111222211111111111111111111111", "positions_angstrom": [[7.484, 8.54, 6.062], [7.099, 0.85, 6.05], [1.597, 6.34, 5.719], [6.015, 10.326, 12.0], [4.878, 6.932, 10.502], [8.507, 10.458, 11.214], [4.735, 9.194, 8.728], [1.445, 6.614, 11.818], [6.748, 2.186, 5.184], [0.803, 0.435, 10.734], [2.865, 2.581, 6.187], [6.34, 3.605, 7.294], [8.898, 7.745, 6.108], [1.711, 3.65, 5.75], [1.023, 4.974, 6.361], [5.766, 0.5, 6.95], [6.639, 0.935, 15.116], [5.526, 2.444, 12.855], [5.43, 6.338, 5.825], [4.28, 2.982, 5.547], [5.004, 4.433, 11.692], [6.027, 9.98, 8.2], [9.657, 0.68, 7.88], [0.273, 5.548, 12.248], [5.428, 6.012, 7.44], [2.886, 7.628, 7.676], [1.308, 4.886, 7.963], [4.274, 2.85, 11.849], [1.556, 6.418, 10.19], [9.919, 5.189, 6.169], [6.592, 0.248, 9.467], [8.296, 4.648, 12.101], [6.574, 5.019, 8.077], [10.076, 2.051, 8.675], [5.82, 3.424, 5.754], [1.742, 2.848, 9.919], [7.052, 0.633, 10.963], [7.246, 2.203, 10.939], [6.507, 0.054, 16.503], [6.456, 7.503, 5.396], [4.284, 2.368, 10.276], [9.876, 5.027, 9.874], [7.07, 8.876, 7.61], [7.771, 9.59, 16.699], [4.884, 5.36, 10.273], [6.333, 4.89, 9.653], [9.775, 4.508, 11.427], [1.108, 9.287, 10.905], [8.829, 9.237, 10.188], [3.097, 2.569, 7.786], [2.08, 8.963, 5.59], [1.762, 10.338, 6.421], [2.645, 7.499, 6.072], [8.332, 1.097, 7.07], [2.472, 10.2, 7.864], [7.482, 9.965, 5.25], [10.321, 6.966, 8.12], [2.451, 8.981, 10.041], [4.007, 6.961, 5.382], [0.542, 5.83, 9.073], [4.828, 5.498, 14.581], [2.395, 1.121, 5.666], [9.237, 9.925, 8.781], [3.669, 4.68, 9.443], [0.201, 0.15, 6.75], [9.241, 6.435, 6.999], [7.943, 5.784, 7.69], [0.407, 1.988, 10.186], [3.154, 8.936, 8.598], [7.58, 8.203, 10.328], [3.185, 3.11, 9.289], [5.884, 4.93, 5.098], [5.588, 4.045, 22.047], [5.59, 7.546, 22.04], [8.116, 0.552, 22.241], [0.084, 7.482, 19.934], [8.113, 7.55, 22.238], [4.332, 0.545, 23.624], [7.965, 2.365, 18.788], [9.581, 4.048, 23.636], [2.862, 7.542, 22.231], [8.888, 0.561, 18.578], [3.926, 7.587, 18.369], [0.341, 0.558, 22.043], [1.451, 7.541, 18.51], [6.741, 5.768, 20.426], [4.333, 4.043, 23.63], [2.718, 9.227, 18.735], [5.284, 0.554, 19.872], [5.621, 2.297, 24.004], [2.328, 2.287, 16.752], [0.337, 4.045, 22.053], [9.582, 7.548, 23.625], [7.984, 5.731, 18.83], [0.063, 4.035, 19.924], [3.182, 2.291, 24.059], [1.086, 0.644, 18.333], [9.418, 2.347, 20.251], [0.373, 9.3, 23.987], [4.222, 9.3, 20.187], [1.75, 9.296, 22.52], [0.339, 7.544, 22.042], [2.866, 0.548, 22.234], [3.183, 9.293, 24.045], [1.491, 5.719, 20.35], [10.411, 0.525, 19.973], [5.295, 4.08, 19.924], [6.384, 0.97, 17.919], [8.432, 5.803, 24.058], [9.585, 0.549, 23.628], [5.592, 0.556, 22.045], [1.746, 2.296, 22.533], [3.475, 7.937, 14.7], [5.621, 9.296, 23.992], [6.736, 9.412, 20.175], [6.998, 5.798, 22.529], [2.752, 2.333, 18.824], [8.113, 4.049, 22.25], [1.353, 4.056, 18.293], [3.183, 5.798, 24.056], [5.339, 7.574, 19.895], [7.0, 9.3, 22.528], [3.839, 4.051, 18.461], [2.844, 6.106, 12.526], [8.079, 9.041, 18.593], [6.738, 2.212, 20.35], [4.33, 7.543, 23.619], [1.745, 5.793, 22.532], [8.434, 9.299, 24.056], [2.771, 5.888, 18.705], [0.372, 5.8, 24.004], [6.997, 2.299, 22.535], [5.633, 7.61, 12.943], [2.538, 3.644, 14.692], [9.479, 9.196, 20.136], [1.479, 9.384, 20.358], [9.434, 5.743, 20.26], [1.018, 0.955, 14.732], [9.149, 4.02, 18.382], [4.23, 5.847, 20.162], [8.434, 2.298, 24.063], [5.621, 5.797, 23.996], [0.373, 2.295, 24.006], [2.862, 4.044, 22.247], [6.726, 7.402, 18.451], [3.816, 0.462, 14.195], [1.308, 0.698, 16.498], [3.724, 0.563, 18.514], [1.706, 4.125, 16.244], [2.879, 2.441, 12.42], [6.053, 8.175, 11.265], [0.093, 4.287, 15.778], [6.879, 3.592, 11.964], [2.428, 1.885, 14.117], [10.217, 8.523, 10.549], [5.576, 0.736, 13.702], [6.666, 4.081, 18.452], [1.432, 8.239, 12.178], [10.157, 2.902, 11.323], [2.448, 5.704, 16.577], [2.277, 9.617, 16.638], [4.247, 2.304, 20.24], [9.224, 7.374, 18.348], [1.452, 2.331, 20.371], [4.197, 6.744, 13.661], [5.215, 9.597, 16.367], [3.666, 9.634, 15.524]]}, "run_times": ["melt and quench of 2 cells with the learned potential PET-MAD, 64 runs (167 atoms): 2,276 to 6,122 s each on 4 vCPUs (AMD EPYC, Intel Xeon).", "r²SCAN relaxation, 128 runs (167 atoms): 87 to 890 s each on 16 vCPUs (AMD EPYC, Intel Xeon).", "HSE06 single point, 4 runs (167 atoms): 673 to 1,024 s each on 16 vCPUs (AMD EPYC, Intel Xeon)."]}